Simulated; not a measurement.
{"formula": "BaCaMgP2", "space_group": "Cmc2_1", "property": "second-order optical susceptibility", "method": {"name": "r²SCAN perturbation theory to third order, for the electrons at low frequency with the ions held, on the structure from r²SCAN+rVV10", "program": "The DFT code, with our own scripts for the figures over directions", "known_error": "In our tests on CdTe, ZnGeP₂, GaAs and ZnO, whose gaps in r²SCAN are under 1.5 eV, the largest entries were 1.2, 1.2, 1.35 and 3.2 times those measured with infrared light (ZnO's by Zu et al., arXiv:2304.14532), and a smaller entry was far rougher."}, "notes": ["The response has local fields but no excitons, and keeps r²SCAN's own gap, which is about 1.1 eV on its k-mesh, though a mesh can miss the band edges.", "d is half of χ⁽²⁾, in Voigt's notation with x, y and z along a, b and c. Symmetry, and Kleinman's at low frequency, gives the entries that aren't listed, and all change sign in the inverted crystal.", "A powder's d is Kurtz and Perry's root mean square over orientations, which ignores phase matching. The largest d is a size, without its sign."], "caution": "The crystal's structure or ground state is in some doubt; see the notes after the results.", "values": {"powder_d_pm_per_V": 15.4, "largest_d_with_pump_and_harmonic_polarised_alike_pm_per_V": 34.5, "light_polarised_for_that_d": "along c", "d_pm_per_V": {"d33": -34.5, "d31": -4.09, "d32": 0.8}, "refractive_indices_for_light_polarised": {"along a": 2.737, "along b": 2.755, "along c": 2.72}, "miller_ratio_pm_per_V": 0.056}, "structure": {"cell": {"a": 4.34, "b": 17.305, "c": 6.976}, "sites": [["Ba", "4a", 0, 0.1988, 0], ["Ca", "4a", 0, 0.0271, 0.2953], ["Mg", "4a", 0, 0.4078, 0.131], ["P", "4a", 0, 0.1617, 0.5381], ["P", "4a", 0, 0.4469, 0.5028]], "relaxed_in": "r²SCAN+rVV10", "starting_structure": "a calculated one from the Open Quantum Materials Database"}, "ground_state": {"method": "r²SCAN+rVV10", "program": "dft", "energy_above_hull_meV_per_atom": 0, "magnetic_order": "none"}, "notes_on_the_results": {"notes": ["Miller's ratio is the powder's d over the cube of the mean linear susceptibility. The run bounds its own numerical error at 0.02 pm/V in an entry of d.", "The remaining notes are on the crystal's structure and ground state.", "At its size, the gap in r²SCAN+rVV10 is typically 20 to 40% too narrow, by our tests, and can be under half the real one."]}, "run_times": {"this_property": ["r²SCAN DFPT Raman tensors and χ⁽²⁾ with their ground state (10 atoms, 48 k-points, 384-point k-mesh for the density and further k-points of its own for the field's response): 7.2 min on 16 vCPUs (Intel Xeon)."]}}